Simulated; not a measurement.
{"material": "amorphous Si₅₃Mg₄₇ oxynitride with 43% N", "nominal_atomic_percent": {"Mg": 20.8, "N": 23.97, "O": 31.77, "Si": 23.46}, "how_its_cells_were_made": "The learned potential PET-MAD-S 1.6 cooled 6 melts of about 100 atoms (starting temperature 3500 to 4100 K) at 77 to 91 K/ps, with its pressure corrected to DFT's, to 45% of their starting temperature, and then to 300 K in a few ps. VASP, in r²SCAN+rVV10 without spin, then relaxed each glass's atoms and volume at 0 K. Springs kept the hot anions from pairing. So fast a quench leaves more disorder than a real glass has, and the composition may really crystallise or unmix.", "cell": "Number 3 of 6. One cell's values scatter about the glass's.", "atoms_in_the_cell": {"Mg": 21, "N": 24, "O": 31, "Si": 23}, "structure": {"method": "A learned potential's quench, last relaxed in r²SCAN+rVV10 by our DFT code.", "cubic_cell_side_angstrom": 10.652, "positions_angstrom": {"Mg": [[6.15, 7.45, 7.0], [5.71, 2.5, 8.88], [4.66, 1.55, 3.14], [0.6, 10.52, 10.36], [0.44, 2.83, 8.17], [0.89, 10.04, 3.1], [9.11, 4.8, 4.28], [0.59, 5.51, 9.83], [4.42, 10.28, 8.03], [8.5, 7.9, 3.99], [4.05, 8.85, 2.28], [1.8, 0.86, 5.54], [6.36, 9.7, 5.04], [3.74, 7.78, 9.9], [8.95, 5.75, 1.04], [9.0, 9.35, 1.25], [9.56, 10.47, 5.33], [1.35, 4.36, 2.49], [1.61, 8.83, 7.27], [5.51, 6.95, 4.16], [6.13, 10.5, 10.45]], "N": [[0.37, 3.84, 4.25], [4.62, 0.59, 5.02], [9.45, 0.51, 0.6], [4.15, 9.91, 9.98], [10.25, 1.09, 8.8], [1.79, 3.75, 9.63], [6.73, 4.37, 9.02], [9.15, 2.08, 2.77], [2.21, 6.26, 8.53], [4.73, 2.0, 10.64], [6.54, 2.35, 3.3], [9.08, 1.91, 5.21], [8.63, 2.77, 10.46], [2.51, 5.04, 5.77], [8.77, 9.98, 7.12], [4.3, 5.01, 10.28], [5.22, 5.86, 6.02], [4.94, 3.36, 5.59], [7.3, 0.71, 9.12], [6.9, 1.58, 6.6], [1.05, 7.39, 6.09], [0.39, 3.02, 1.26], [7.73, 4.24, 5.65], [3.02, 3.41, 1.61]], "O": [[2.78, 7.8, 1.06], [0.49, 6.25, 1.07], [9.82, 6.52, 4.28], [2.11, 1.13, 0.18], [5.59, 7.62, 2.19], [6.89, 6.34, 0.25], [0.45, 9.0, 1.4], [1.44, 2.51, 6.43], [9.33, 5.23, 9.76], [10.25, 8.97, 4.21], [6.07, 5.05, 3.71], [3.91, 4.16, 7.88], [0.67, 1.08, 3.96], [7.12, 9.08, 0.54], [0.44, 9.25, 8.82], [4.59, 8.7, 4.29], [8.24, 4.61, 2.46], [7.81, 10.52, 3.97], [1.45, 7.38, 3.27], [4.0, 0.15, 1.88], [2.36, 9.95, 4.31], [0.39, 4.79, 6.97], [3.36, 9.41, 6.67], [0.61, 10.42, 6.56], [6.13, 9.66, 7.17], [5.41, 7.0, 8.88], [4.49, 1.5, 7.6], [5.83, 4.05, 1.38], [8.35, 7.53, 2.0], [8.91, 3.23, 7.84], [7.0, 7.85, 5.13]], "Si": [[9.6, 2.19, 1.15], [8.35, 4.0, 9.28], [0.4, 7.52, 4.57], [6.16, 4.59, 5.32], [8.82, 1.19, 9.76], [10.29, 2.31, 3.99], [6.86, 7.64, 1.23], [6.77, 3.93, 2.67], [4.44, 3.58, 0.69], [3.72, 9.77, 5.11], [7.35, 0.09, 7.54], [1.19, 3.94, 5.73], [8.15, 2.79, 6.39], [3.73, 0.62, 0.28], [7.91, 1.51, 3.78], [1.28, 7.57, 1.63], [10.25, 10.34, 7.86], [1.57, 6.04, 6.91], [5.87, 5.64, 9.71], [5.2, 1.76, 6.16], [3.05, 4.8, 9.1], [4.05, 4.65, 6.33], [1.84, 2.82, 0.46]]}}, "density": {"method": "The volume that VASP's r²SCAN+rVV10 gave after the learned potential's quench.", "known_error": "It was 4% from the measured density (root mean square) in 45 oxide glasses and dense films.", "g_per_cm3": 2.73}, "thermal_conductivity": {"method": "Calculated by the harmonic theory of Allen and Feldman, in r²SCAN+rVV10 without spin, by our plane-wave PAW DFT code. That relaxed the cell's atoms again at its volume, to 0.003 eV/Å, and found its force constants by perturbation theory, at 500 eV and Γ. They were interpolated to 4×4×4 wavevectors, with the long-ranged forces of the Born charges. A mode's diffusivity sums its couplings to the others by the heat flux, and we gave that sum's delta function a Gaussian's standard deviation of 1.5 meV, which is four spacings of the lower half of the modes. The modes have Bose–Einstein statistics, and the structure is frozen at every temperature. Anharmonicity, the long free paths of sound waves, any electrons' heat and a film's interfaces are left out.", "known_error": "It usually reads low, and it failed its check on films. For about 55 bulk oxide glasses at room temperature, it gave a median 0.8 of the measured value, and 0.65 to 1.1 for eight in ten. About a quarter of those were measured as diffusivities, which we multiplied by our own heat capacities. For 19 oxide and nitride films the median was 0.8 too, but that range was 0.5 to 1.6, and it predicted the changes between one laboratory's films no better than assuming none. In–Zn and In–Ga–Zn oxides read 0.45 to 0.75, and no oxide of Hf or Zr could be checked. Other temperatures are nearly unchecked, and the cold values can be much lower still, as Si₃N₄'s was at 100 K.", "at_300_k_w_per_m_k": 1.11, "along_x_y_and_z_at_300_k_w_per_m_k": [1.12, 1.06, 1.15], "by_temperature_w_per_m_k": {"100 K": 0.49, "150 K": 0.733, "200 K": 0.904, "250 K": 1.02, "300 K": 1.11, "400 K": 1.22, "500 K": 1.29, "600 K": 1.33}}, "dielectric_response": {"method": "Perturbation theory in r²SCAN+rVV10 by our DFT code, on a shifted 2×2×2 mesh, with the ions' part from the harmonic modes at Γ. One soft mode can dominate that part in a cell.", "known_error": "These weren't themselves checked against measurements. In 356 oxide cells both constants were a median 2% above those of a method in VASP, whose static constant erred by about 25% against measured oxides. That one was 1.6 to 1.8 times too high for five of nine films with much La or Zr, and only 0.4 to 0.6 of the four highest measured constants, those of Nb₂O₅, SrTa₂O₆, LaLuO₃ and a bismuth borate.", "electronic_dielectric_constant": 3.09, "static_dielectric_constant": 8.7, "mean_born_charges_e": {"Mg": 2.03, "N": -2.2, "O": -1.87, "Si": 2.95}}, "run_times": ["r²SCAN+rVV10 relaxation, perturbation theory with a field and Allen–Feldman sums in our DFT code (99 atoms): 472 s on 16 vCPUs (AMD EPYC)."]}